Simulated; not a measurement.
{"formula": "La2Fe2Si2B", "space_group": "C2/m", "property": "relaxed structure and formation energy", "method": {"name": "r²SCAN", "program": "dft", "known_error": "On magnetic metals in our tests, it missed measured formation enthalpies by 0.08 eV per atom and volumes by 2% on average. Its competing phases and elements may have used any of our builds. Put on one zero, their energies agreed within 0.13 meV per atom in nine of ten, but about one magnetic run in fifty ended in another state."}, "notes": ["A learned potential took the relaxation's first steps, and DFT finished it. No distortion of lower symmetry was looked for, except any that an order of spins or orbitals brings, so the crystal may be unstable against one.", "The hull is built from a list of measured and predicted phases of these elements, in the same method. Most of those were relaxed by a learned potential and then loosely by DFT, which in a few left the potential's cell as it was.", "In our tests the cohesive energies of 22 transition metals missed by 0.4 eV per atom on average, and a compound carries its elements' errors in proportion.", "The states at the Fermi level are averaged over about 0.1 eV.", "Our list of phases has no other structure of this formula, so none was compared.", "r²SCAN puts the magnetic metals Cr, Fe and Co too low in energy beside many of their compounds, so one that has been made can seem unstable, most of all where that element is among its competing phases. In our tests, the formation energies of CoSb, Co₂P, Zr₂Co, HfCo₂, FeGe, FeSi and Cr₃Si lay about 0.1 to 0.2 eV per atom above measured ones, but those of Pt's alloys with Cr or Fe (CrPt₃, FePt, FePt₃ and Fe₃Pt) lay about as far below.", "r²SCAN can give a metal moments that are too large, or that the real one lacks, and can choose the wrong order."], "values": {"formation_energy_eV_per_atom": -0.465, "energy_above_hull_meV_per_atom": 101, "cohesive_energy_eV_per_atom": 5.14, "band_gap_eV": 0.0, "states_at_fermi_level_per_eV_per_atom": 0.37, "unenhanced_sommerfeld_coefficient_mJ_per_K2_per_mol_of_atoms": 0.87, "density_g_per_cm3": 5.82, "volume_Å3_per_atom": 18.61, "magnetic_order": "antiferromagnetic", "kind_of_order_is_decided_in_this_method": true, "net_moment_μB_per_formula_unit": 0.0, "dimensions_of_bonding": 3, "is_polar": false, "nearest_neighbours_Å": {"Fe–B": 1.9, "Fe–Si": 2.3, "La–B": 2.79}, "neighbours": {"La": "2 B at 2.79 Å (96° apart), 6 Si at 3.14 to 3.42 Å, 6 Fe at 3.20 to 3.53 Å and 4 La (1 at 3.72, 1 at 3.82 and 2 at 3.92 Å)", "Fe": "1 B at 1.90 Å, 3 Si (2 at 2.30 and 1 at 2.31 Å), 2 Fe at 3.01 Å and 4 La (2 at 3.20, 1 at 3.24 and 1 at 3.40 Å)", "Si": "3 Fe (2 at 2.30 and 1 at 2.31 Å) and 6 La at 3.14 to 3.42 Å", "B": "2 Fe at 1.90 Å (180° apart) and 4 La at 2.79 Å [BFe₂La₄ octahedron, angles 84 to 96°]"}, "shortest_distances_of_other_pairs_Å": {"Si–Si": 3.47}, "lowest_mixture_of_other_formulas": [{"formula": "LaSi", "space_group": "Cmcm", "share_of_atoms": 0.571, "formation_energy_eV_per_atom": -0.809, "structure_is_from": "the Materials Project"}, {"formula": "Fe2B", "space_group": "I4/mcm", "share_of_atoms": 0.429, "formation_energy_eV_per_atom": -0.243, "structure_is_from": "the Materials Project"}], "energy_above_that_mixture_meV_per_atom": 101}, "structure": {"cell": {"a": 11.217, "b": 4.155, "c": 7.269, "beta": 129.72}, "sites": [["La", "4i", 0.4425, 0, 0.6969], ["Fe", "4i", 0.1999, 0, 0.0883], ["Si", "4i", 0.1912, 0, 0.7624], ["B", "2a", 0, 0, 0]], "relaxed_in": "r²SCAN", "before_relaxation": {"source": "a guess, made by putting other elements into a structure that a learned potential had relaxed, and scaling its cell", "space_group": "C2/m", "cell": {"a": 11.109, "b": 4.105, "c": 7.046, "beta": 128.75}, "sites": [["La", "4i", 0.4385, 0, 0.6944], ["Fe", "4i", 0.2056, 0, 0.0975], ["Si", "4i", 0.176, 0, 0.7373], ["B", "2a", 0, 0, 0]]}}, "notes_on_the_results": {"notes": ["The formation energy is relative to double hcp La, ferromagnetic bcc Fe, diamond Si and α-rhombohedral B."]}, "run_times": {"relaxation_and_ground_state": ["The learned potential PET-OMat, first guess at the structure, which DFT may not use (7 atoms): 10 s on 4 vCPUs (AMD EPYC).", "r²SCAN single point, 3 runs (7 atoms): from 12 s to 17 s (both of those: 72 k-points, spin-polarised) on 4 vCPUs (AMD EPYC), summing to 41 s.", "r²SCAN single point, 26 runs: from 7 s (7 atoms, 360 k-points, spin-polarised, light settings) to 29 s (7 atoms, 672 k-points, spin-polarised) on 16 vCPUs, summing to 5.9 min.", "r²SCAN relaxation, 7 runs (7 atoms): from 11 s (375 k-points, 6 steps) to 34 s (288 k-points, spin-polarised, 8 steps) on 16 vCPUs, summing to 3.2 min.", "r²SCAN single point with band energies (7 atoms, 672 k-points, bands at 477 k-points, spin-polarised): 39 s on 16 vCPUs (AMD EPYC).", "Together these used 2.7 vCPU-hours."]}}